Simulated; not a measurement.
{"formula": "La2Ni4Ga3Sn", "space_group": "P-4m2", "property": "orbital make-up of the electronic states", "method": {"name": "r²SCAN, with Löwdin's projections of the states", "program": "our DFT code", "known_error": "In our tests on 61 crystals, our DFT code and VASP agreed within 0.05 eV on a centre and 1 point on a share nine times in ten, but another choice of orbitals often changes a share by 10 to 60% of itself, and typically moves a centre by 0.1 eV, or by 0.3 for an early metal's d and 0.7 for a metal's p."}, "notes": ["Our DFT code projects the states on free atoms' orbitals, made orthogonal by Löwdin's method, and our own script averages over energy, so counts and shares are approximate.", "A shell's centre is the mean energy of the middle 80% of its filled states, over all its element's atoms, and its marks are the means around their 10% and 90% points. Its count includes its share of the bonds, so a formally empty shell has one too.", "Energies are from the Fermi level, and states are counted down to −12 eV, or −17 for La 5d, Ga 4s, Ga 4p, Sn 5s and Sn 5p. A shell may have gaps between its marks, so its centre is a mean and needn't be a level. Weight in a distant band can pull a mark far out, and the centre too.", "Densities of states are of both spins, and are converged to about 5%, except beside narrow peaks and in dips. Those at the Fermi level are averaged over about 0.1 eV, so beside a steep edge they take in its tail.", "The rest of the states lies in shells that aren't named, such as most elements' outer s, or in no orbital, as between the atoms. Most metals' empty p shells aren't projected on, so their neighbours' counts and shares take in part of that weight.", "The d shell of La is wide enough to take in part of the neighbours' states, so its weight in the filled states and at the Fermi level can be too high.", "The f shell of La is empty in the free atom, so its count is mixed in from other states, and its weight in the filled states and at the Fermi level depends much on the projection.", "These states are calculated without spin–orbit coupling, which would split Sn 5p."], "values": {"filled_shells": {"La 5d": {"electrons_per_atom": 2.2, "centre_eV": -2.64, "lower_mark_eV": -7.0, "upper_mark_eV": -0.4}, "La 4f": {"electrons_per_atom": 0.2, "centre_eV": -1.67, "lower_mark_eV": -4.3, "upper_mark_eV": -0.3}, "Ni 3d": {"electrons_per_atom": 8.9, "centre_eV": -1.82, "lower_mark_eV": -2.8, "upper_mark_eV": -0.9}, "Ga 4s": {"electrons_per_atom": 1.2, "centre_eV": -6.6, "lower_mark_eV": -8.4, "upper_mark_eV": -2.7}, "Ga 4p": {"electrons_per_atom": 2.3, "centre_eV": -2.68, "lower_mark_eV": -6.3, "upper_mark_eV": -0.6}, "Sn 5s": {"electrons_per_atom": 1.3, "centre_eV": -7.75, "lower_mark_eV": -9.7, "upper_mark_eV": -3.3}, "Sn 5p": {"electrons_per_atom": 2.8, "centre_eV": -3.17, "lower_mark_eV": -7.0, "upper_mark_eV": -0.6}}, "states_at_the_fermi_level_per_eV_per_atom": 0.69, "mean_states_per_eV_per_atom_in_ranges_from_the_fermi_level": {"−1.5 to 0 eV": 0.89, "−0.3 to 0 eV": 0.61, "0 to 0.3 eV": 0.68, "0 to 1.5 eV": 0.52}, "shares_at_the_fermi_level_percent": {"Ni 3d": 33, "Ga 4p": 27, "La 5d": 22, "Sn 5p": 5, "Ga 4s": 3, "La 4f": 2, "the rest": 7}, "states_at_the_fermi_level_per_eV_per_atom_of_its_element": {"La 5d": 0.76, "La 4f": 0.081, "Ni 3d": 0.57, "Ga 4s": 0.06, "Ga 4p": 0.63, "Sn 5s": 0.022, "Sn 5p": 0.35}}, "structure": {"cell": {"a": 4.298, "c": 9.777}, "sites": [["La", "2g", 0, 0.5, 0.2376], ["Ni", "1a", 0, 0, 0], ["Ni", "1b", 0.5, 0.5, 0], ["Ni", "2g", 0, 0.5, 0.6395], ["Ga", "1c", 0.5, 0.5, 0.5], ["Ga", "2g", 0, 0.5, 0.886], ["Sn", "1d", 0, 0, 0.5]], "relaxed_in": "r²SCAN", "starting_structure": "a calculated one from the Alexandria database"}, "ground_state": {"method": "r²SCAN", "program": "our DFT code", "energy_above_hull_meV_per_atom": 24, "magnetic_order": "none"}, "notes_on_the_results": {"notes": ["Within 1.5 eV of the Fermi level the density of states, per eV and atom and averaged over about 0.1 eV, is highest (2.93) at the lower end of that range. Within 1.5 eV of the Fermi level it is lowest (0.33) at the upper end of that range."]}, "run_times": {"this_property": ["Our DFT code, r²SCAN single point with density of states (10 atoms, 256 k-points, 1,575-point k-mesh for the density of states): 30 s on 16 vCPUs (AMD EPYC)."]}}